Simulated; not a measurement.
{"series": "Permittivity and gap: Ruddlesden–Popper Sr₅Ti₄O₁₃ with 1 La for Sr in 2 formula units, made neutral, in the lowest arrangement found, stress-free", "what_changes": "what makes it neutral", "about": "These values are gathered from the members' own records, and the series may have further members that aren't given here. A pair of members is compared in the methods that have both. The methods disagree on it if two put it in opposite orders, each by more than any stated margin, and it's otherwise too close to tell if one is within that margin. Signs are counted likewise. A percentage is null where the mean size is within the margin. Agreement between methods doesn't show that they're right.", "quantities": [{"quantity": "1000 over the mean static permittivity", "methods_and_checks": ["DFT in VASP at 0 K, in small ordered cells, from structures that the learned potential PET-MAD proposed. Each functional has its own relaxations. A ferroelectric cell's permittivity is that of one frozen domain. So a dopant or strain that makes it more polar can lower it here, and yet raise it at room temperature, by bringing the Curie point nearer. No such permittivity has a check against measurements. Of the checks against measurements that bear on such cells, r²SCAN+rVV10 passed 2 and missed 3, as the members' records say. It missed the check of changes with doping and alloying. A doped cell is one arrangement in one shape of cell, either of which can decide the sign of a change."], "members": [{"member": "1 Al for Ti", "note": "As the cell repeats, its added La and Al atoms form endless rows of sites under 4 Å apart. By formal charges, its ions' shifts give a polarisation in µC/cm² of 1.2 in r²SCAN+rVV10, 2 in PBEsol and 1.1 in the LDA. Its own record lists a doubt.", "r²SCAN+rVV10": 8.0, "PBEsol": 7.0, "LDA": 10.0}, {"member": "1 Na for Sr", "note": "By formal charges, its ions' shifts give a polarisation in µC/cm² of 6.2 in r²SCAN+rVV10, 6.7 in PBEsol and 6.2 in the LDA. Its own record lists a doubt.", "r²SCAN+rVV10": 6.9, "PBEsol": 3.7, "LDA": 8.0}, {"member": "1 Sc for Ti", "note": "As the cell repeats, its added La and Sc atoms form endless rows of sites under 4 Å apart. By formal charges, its ions' shifts give a polarisation in µC/cm² of 3.3 in r²SCAN+rVV10, 5.2 in PBEsol and 3.4 in the LDA. Its own record lists a doubt.", "r²SCAN+rVV10": 4.5, "PBEsol": 9.6, "LDA": 8.9}], "agreement": {"margin": 0.3, "all methods": {"on_each_member's_sign": {"agree": 3, "disagree": 0}, "on_each_pair's_order": {"agree": 1, "disagree": 2}}, "PBEsol against r²SCAN+rVV10": {"on_each_member's_sign": {"agree": 3, "disagree": 0}, "on_each_pair's_order": {"agree": 1, "disagree": 2}, "mean_difference": 0.3, "mean_absolute_difference_as_percent_of_the_mean_size": 47.9, "mean_absolute_difference_in_changes_between_members_as_percent_of_their_mean_size": 237.1}, "LDA against r²SCAN+rVV10": {"on_each_member's_sign": {"agree": 3, "disagree": 0}, "on_each_pair's_order": {"agree": 2, "disagree": 1}, "mean_difference": 2.5, "mean_absolute_difference_as_percent_of_the_mean_size": 38.7, "mean_absolute_difference_in_changes_between_members_as_percent_of_their_mean_size": 94.3}}}, {"quantity": "the permittivity between fields of ±1 MV/cm along the most polarisable axis", "methods_and_checks": ["DFT in VASP at 0 K, in small ordered cells, from structures that the learned potential PET-MAD proposed. Each functional has its own relaxations. Of the checks against measurements that bear on such cells, r²SCAN+rVV10 passed none and missed 1, as the members' records say. A doped cell is one arrangement in one shape of cell, either of which can decide the sign of a change."], "members": [{"member": "1 Al for Ti", "note": "As the cell repeats, its added La and Al atoms form endless rows of sites under 4 Å apart. The field switches it in PBEsol. Its own record lists a doubt.", "r²SCAN+rVV10": 114.0, "PBEsol": 135.0, "LDA": 106.0}, {"member": "1 Na for Sr", "note": "Its own record lists a doubt.", "r²SCAN+rVV10": 126.0, "PBEsol": 153.0, "LDA": 117.0}, {"member": "1 Sc for Ti", "note": "As the cell repeats, its added La and Sc atoms form endless rows of sites under 4 Å apart. The field switches it in PBEsol. Its own record lists a doubt.", "r²SCAN+rVV10": 144.0, "PBEsol": 157.0, "LDA": 124.0}], "agreement": {"margin": 3.7, "all methods": {"on_each_member's_sign": {"agree": 3, "disagree": 0}, "on_each_pair's_order": {"agree": 3, "disagree": 0}}, "PBEsol against r²SCAN+rVV10": {"on_each_member's_sign": {"agree": 3, "disagree": 0}, "on_each_pair's_order": {"agree": 3, "disagree": 0}, "mean_difference": 20.3, "mean_absolute_difference_as_percent_of_the_mean_size": 15.9, "mean_absolute_difference_in_changes_between_members_as_percent_of_their_mean_size": 46.7}, "LDA against r²SCAN+rVV10": {"on_each_member's_sign": {"agree": 3, "disagree": 0}, "on_each_pair's_order": {"agree": 3, "disagree": 0}, "mean_difference": -12.3, "mean_absolute_difference_as_percent_of_the_mean_size": 9.6, "mean_absolute_difference_in_changes_between_members_as_percent_of_their_mean_size": 40.0}}}, {"quantity": "the gap, in eV", "methods_and_checks": ["DFT in VASP at 0 K, in small ordered cells, from structures that the learned potential PET-MAD proposed. Each functional has its own relaxations, but for the hybrids and any G₀W₀, which are on the r²SCAN+rVV10 structures. Of the checks against measurements that bear on such cells, HSE06 passed 1 and missed none, as the members' records say. A doped cell is one arrangement in one shape of cell, either of which can decide the sign of a change."], "members": [{"member": "1 Al for Ti", "note": "As the cell repeats, its added La and Al atoms form endless rows of sites under 4 Å apart. Its own record lists a doubt.", "r²SCAN+rVV10": 2.06, "PBEsol": 1.69, "LDA": 1.66, "HSE06": 3.18, "dielectric-dependent hybrid": 3.28}, {"member": "1 Na for Sr", "note": "Its own record lists a doubt.", "r²SCAN+rVV10": 2.12, "PBEsol": 1.73, "LDA": 1.7, "HSE06": 3.23, "dielectric-dependent hybrid": 3.31}, {"member": "1 Sc for Ti", "note": "As the cell repeats, its added La and Sc atoms form endless rows of sites under 4 Å apart. Its own record lists a doubt.", "r²SCAN+rVV10": 2.29, "PBEsol": 1.93, "LDA": 1.83, "HSE06": 3.41, "dielectric-dependent hybrid": 3.49}], "agreement": {"margin": 0.02, "all methods": {"on_each_member's_sign": {"agree": 3, "disagree": 0}, "on_each_pair's_order": {"agree": 3, "disagree": 0}}, "PBEsol against r²SCAN+rVV10": {"on_each_member's_sign": {"agree": 3, "disagree": 0}, "on_each_pair's_order": {"agree": 3, "disagree": 0}, "mean_difference": -0.373, "mean_absolute_difference_as_percent_of_the_mean_size": 17.3, "mean_absolute_difference_in_changes_between_members_as_percent_of_their_mean_size": 13.0}, "LDA against r²SCAN+rVV10": {"on_each_member's_sign": {"agree": 3, "disagree": 0}, "on_each_pair's_order": {"agree": 3, "disagree": 0}, "mean_difference": -0.427, "mean_absolute_difference_as_percent_of_the_mean_size": 19.8, "mean_absolute_difference_in_changes_between_members_as_percent_of_their_mean_size": 26.1}, "HSE06 against r²SCAN+rVV10": {"on_each_member's_sign": {"agree": 3, "disagree": 0}, "on_each_pair's_order": {"agree": 3, "disagree": 0}, "mean_difference": 1.12, "mean_absolute_difference_as_percent_of_the_mean_size": 51.8, "mean_absolute_difference_in_changes_between_members_as_percent_of_their_mean_size": 4.3}, "dielectric-dependent hybrid against r²SCAN+rVV10": {"on_each_member's_sign": {"agree": 3, "disagree": 0}, "on_each_pair's_order": {"agree": 3, "disagree": 0}, "mean_difference": 1.2, "mean_absolute_difference_as_percent_of_the_mean_size": 55.8, "mean_absolute_difference_in_changes_between_members_as_percent_of_their_mean_size": 13.0}}}]}